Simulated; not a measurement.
{"formula": "Ag13Au2", "space_group": "P-1", "property": "relaxed structure and formation energy", "method": {"name": "r²SCAN", "program": "dft", "known_error": "On alloys and other crystals with few anions or none in our tests, it missed measured formation enthalpies by 0.05 eV per atom and volumes by 1.5% on average. Its competing phases and elements may have used any of our builds. Put on one zero, their energies agreed within 0.13 meV per atom in nine of ten, but about one magnetic run in fifty ended in another state."}, "notes": ["A learned potential took the relaxation's first steps, and DFT finished it. No distortion of lower symmetry was looked for, except any that an order of spins or orbitals brings, so the crystal may be unstable against one.", "The values with spin–orbit coupling rest on a further run, with no atom moved. All the others leave it out.", "The hull is built from a list of measured and predicted phases of these elements, in the same method. Most of those were relaxed by a learned potential and then loosely by DFT, which in a few left the potential's cell as it was.", "In our tests the cohesive energies of 22 transition metals missed by 0.4 eV per atom on average, and a compound carries its elements' errors in proportion.", "The states at the Fermi level are averaged over about 0.1 eV.", "A label such as Ag1 counts that element's sites, in the structure's order.", "The formation energy is relative to fcc Ag and fcc Au.", "Our list of phases has no other structure of this formula, so none was compared."], "values": {"formation_energy_eV_per_atom": -0.029, "energy_above_hull_meV_per_atom": 5, "cohesive_energy_eV_per_atom": 2.97, "band_gap_eV": 0.0, "states_at_fermi_level_per_eV_per_atom": 0.25, "unenhanced_sommerfeld_coefficient_mJ_per_K2_per_mol_of_atoms": 0.6, "density_g_per_cm3": 11.49, "volume_Å3_per_atom": 17.31, "magnetic_order": "none", "formation_energy_with_spin_orbit_eV_per_atom": -0.029, "band_gap_with_spin_orbit_eV": 0.0, "states_at_fermi_level_with_spin_orbit_per_eV_per_atom": 0.25, "dimensions_of_bonding": 3, "is_polar": false, "nearest_neighbours_Å": {"Ag–Ag": 2.89, "Ag–Au": 2.89}, "neighbours": {"Ag1": "2 Au at 2.89 Å and 10 Ag (8 at 2.90 and 2 at 2.92 Å) [cuboctahedron]", "Ag2, Ag4 and Ag7": "10 Ag at 2.89 to 2.92 Å and 2 Au at 2.90 to 2.91 Å [cuboctahedron]", "Ag3": "11 Ag (1 at 2.89, 5 at 2.90 and 5 at 2.91 Å) and 1 Au at 2.89 Å [cuboctahedron]", "Ag5": "12 Ag at 2.89 to 2.92 Å [cuboctahedron]", "Ag6": "9 Ag (4 at 2.90, 3 at 2.91 and 2 at 2.92 Å) and 3 Au at 2.91 Å [cuboctahedron]", "Au": "11 Ag (2 at 2.89, 3 at 2.90 and 6 at 2.91 Å) and 1 Au at 2.92 Å [cuboctahedron]"}, "lowest_mixture_of_other_formulas": [{"formula": "Ag8Au", "space_group": "I4/mmm", "share_of_atoms": 0.84, "formation_energy_eV_per_atom": -0.03, "structure_is_from": "Alexandria"}, {"formula": "Ag3Au", "space_group": "Pm-3m", "share_of_atoms": 0.16, "formation_energy_eV_per_atom": -0.059, "structure_is_from": "the Materials Project"}], "energy_above_that_mixture_meV_per_atom": 5}, "structure": {"cell": {"a": 5.032, "b": 7.113, "c": 7.675, "alpha": 72.13, "beta": 83.73, "gamma": 90.07}, "sites": [["Ag", "1a", 0, 0, 0], ["Ag", "2i", 0.1335, 0.2662, 0.2009], ["Ag", "2i", 0.2002, 0.3989, 0.8014], ["Ag", "2i", 0.2665, 0.5322, 0.3998], ["Ag", "2i", 0.3333, 0.6651, 0.9993], ["Ag", "2i", 0.3988, 0.7989, 0.5999], ["Ag", "2i", 0.4667, 0.933, 0.1989], ["Au", "2i", 0.0675, 0.1337, 0.6015]], "relaxed_in": "r²SCAN", "before_relaxation": {"source": "a calculated one from the Alexandria database", "space_group": "P-1", "cell": {"a": 5.148, "b": 7.163, "c": 7.718, "alpha": 71.76, "beta": 83.79, "gamma": 89.31}, "sites": [["Ag", "1a", 0, 0, 0], ["Ag", "2i", 0.1338, 0.2662, 0.2009], ["Ag", "2i", 0.2, 0.3992, 0.8008], ["Ag", "2i", 0.2666, 0.5326, 0.4], ["Ag", "2i", 0.3334, 0.6655, 0.9994], ["Ag", "2i", 0.3995, 0.7994, 0.5998], ["Ag", "2i", 0.4663, 0.9328, 0.1992], ["Au", "2i", 0.0673, 0.1338, 0.6007]]}}, "notes_on_the_results": {"notes": ["The relaxed crystal is itself among the listed phases, one from Alexandria.", "No lower state came from starting with parallel spins."]}, "run_times": {"relaxation_and_ground_state": ["The learned potential PET-MAD, first guess at the structure, which DFT may not use (15 atoms): 15 s on 4 vCPUs (AMD EPYC).", "r²SCAN single point (15 atoms, 36 k-points, spin-polarised): 42 s on 4 vCPUs (Intel Xeon).", "r²SCAN single point, 4 runs (15 atoms): from 15 s (128 k-points, light settings) to 41 s (350 k-points) on 16 vCPUs (Intel Xeon), summing to 1.8 min.", "r²SCAN relaxation, 2 runs (15 atoms): 16 s (160 k-points, 5 steps) and 30 s (350 k-points, 4 steps) on 16 vCPUs (AMD EPYC).", "r²SCAN single point with band energies (15 atoms, 192 k-points, bands at 466 k-points): 27 s on 16 vCPUs (AMD EPYC).", "r²SCAN single point with density of states (15 atoms, 72 k-points, 576-point k-mesh for the density of states): 39 s on 16 vCPUs (Intel Xeon).", "r²SCAN+SOC single point with density of states (15 atoms, 72 k-points, 576-point k-mesh for the density of states): 82 s on 16 vCPUs (AMD EPYC).", "Together these used 85 vCPU-minutes."]}}